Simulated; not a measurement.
{"formula": "Sr2PdAl7", "space_group": "P-4m2", "property": "plasma frequency and Fermi velocity", "method": {"name": "r²SCAN", "program": "The DFT code and BoltzTraP2 26.3.1", "known_error": "In our tests on 28 metals, its plasma frequencies missed the measured ones by 13% in the median and were mostly too high, most of all in the magnets Fe and FeSn, at 1.7 and 2.6 times the measured."}, "notes": ["BoltzTraP2 interpolated the bands from 1536 irreducible k-points. The sums over the Fermi surface are at 300 K, without spin–orbit coupling. The plasma frequency is Drude's, unscreened. All electrons are taken to have one mean free path λ, which isn't calculated. Correlations that make electrons heavier are left out."], "values": {"plasma_frequency_eV": 4.42, "rms_fermi_velocity_1e5_m_per_s": 6.87, "resistivity_times_mean_free_path_1e-16_ohm_m2": 18.4, "lowest_plasma_frequency_eV": 2.9, "highest_plasma_frequency_eV": 5.01, "resistivity_times_mean_free_path_along_best_axis_1e-16_ohm_m2": 14.7, "resistivity_times_mean_free_path_along_worst_axis_1e-16_ohm_m2": 36.5}, "structure": {"cell": {"a": 4.358, "c": 11.308}, "sites": [["Sr", "2g", 0, 0.5, 0.2448], ["Pd", "1a", 0, 0, 0], ["Al", "1b", 0.5, 0.5, 0], ["Al", "1c", 0.5, 0.5, 0.5], ["Al", "1d", 0, 0, 0.5], ["Al", "2g", 0, 0.5, 0.64], ["Al", "2g", 0, 0.5, 0.8762]], "relaxed_in": "r²SCAN", "starting_structure": "a calculated one from the Alexandria database"}, "ground_state": {"method": "r²SCAN", "program": "dft", "energy_above_hull_meV_per_atom": 45, "magnetic_order": "none"}, "notes_on_the_results": {"notes": ["The plasma frequency is 5.01 eV in the ab plane and 2.90 along c, with a root mean square of 4.42. On their own k-mesh, these sums have 0.34 states per eV and atom at the Fermi level.", "The resistivity times λ is 14.7 × 10⁻¹⁶ Ω m² in the ab plane and 36.5 along c, with a harmonic mean of 18.4."]}, "run_times": {"this_property": ["r²SCAN single point with band energies (10 atoms, 200 k-points, bands at 45 k-points): 31 s on 4 vCPUs (Intel Xeon).", "r²SCAN single point with band energies, 8 runs (10 atoms, 200 k-points): from 13 s (bands at 105 k-points) to 46 s (bands at 320 k-points) on 16 vCPUs, summing to 3.1 min.", "BoltzTraP2, band interpolation and Boltzmann transport, 5 runs (10 atoms, 5 bands): from 5 s (45 irreducible k-points) to 25 s (1,536 irreducible k-points) on 4 vCPUs (AMD EPYC), summing to 47 s.", "Together these used 55 vCPU-minutes."]}}